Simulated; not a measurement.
{"formula": "Co2Ni9Ga", "space_group": "P4/mmm", "property": "Bader charges", "method": {"name": "r²SCAN, with Bader's analysis of the density", "program": "our DFT code", "known_error": "In our tests on over 100 crystals, our DFT code's and VASP's mean charges of an element differed by 0.01 e in the median, and by about 0.3 e at most, in perchlorates, where our DFT code's match a calculation with all the electrons."}, "notes": ["Sites are numbered by element in the order of the structure's list, and are given only where an element's atoms differ by 0.05 e or more.", "A Bader charge is not an oxidation state: in a salt it's usually smaller, and in an alloy it also counts how the atoms share the space.", "Our own script averages the atoms' charges, and gives any maximum of the density on a bond between two like atoms of a non-metal or metalloid to those atoms.", "Electrons between the atoms, as in an electride, count as an atom's unless the density has a maximum there.", "The remaining notes are on the crystal's structure and ground state.", "r²SCAN puts the magnetic metals Cr, Fe and Co too low in energy beside many of their compounds, so one that has been made can seem unstable, most of all where that element is among its competing phases.", "r²SCAN can give a metal moments that are too large, or that the real one lacks, and can choose the wrong order."], "values": {"mean_charges_e": {"Co": 0.24, "Ni": -0.1, "Ga": 0.43}, "charges_of_unlike_sites_e": {"Ni1": -0.17, "Ni2": -0.08, "Ni3": -0.07, "Ni4": -0.11}, "mean_basin_volumes_Å3": {"Co": 10.3, "Ni": 10.9, "Ga": 10.9}}, "structure": {"cell": {"a": 3.49, "c": 10.623}, "sites": [["Co", "2g", 0, 0, 0.3332], ["Ni", "1c", 0.5, 0.5, 0], ["Ni", "2e", 0, 0.5, 0.5], ["Ni", "2h", 0.5, 0.5, 0.335], ["Ni", "4i", 0, 0.5, 0.1706], ["Ga", "1a", 0, 0, 0]], "relaxed_in": "r²SCAN", "starting_structure": "a calculated one from the Alexandria database"}, "ground_state": {"method": "r²SCAN", "program": "our DFT code", "energy_above_hull_meV_per_atom": 18, "magnetic_order": "ferromagnetic"}, "run_times": {"this_property": ["Our DFT code, r²SCAN single point with Bader charges (12 atoms, 784 k-points, spin-polarised): 51 s on 16 vCPUs (AMD EPYC)."]}}